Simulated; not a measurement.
{"formula": "CaZrCl6", "space_group": "C2/m", "property": "band gap", "method": {"name": "HSE06, without phonons or spin–orbit coupling, but for the values that name the coupling", "program": "dft"}, "notes": ["HSE06's band edges were sought on its k-mesh, at points where the ground state's bands lie at or near their edges, and where its own levels pointed to a narrower gap. So a place that symmetry doesn't fix is usually taken from those bands, and is only rough.", "Coordinates of k are in the reciprocal axes of the conventional cell."], "caution": "The crystal's structure or ground state is in some doubt; see the notes after the results.", "structure": {"cell": {"a": 6.51, "b": 10.834, "c": 6.433, "beta": 106.38}, "sites": [["Ca", "2a", 0, 0, 0], ["Zr", "2d", 0, 0.5, 0.5], ["Cl", "4i", 0.2519, 0, 0.7264], ["Cl", "8j", 0.2204, 0.3399, 0.7363]], "relaxed_in": "r²SCAN+rVV10", "starting_structure": "a calculated one from the Alexandria database"}, "values": {"band_gap_eV": 4.59, "gap_type": "indirect", "valence_top_at": "near k = (0.6, 0, −0.59)", "conduction_bottom_at": "zone-boundary point k = (0, 1, 0)", "least_direct_gap_eV": 4.68, "least_direct_gap_at": "near k = (0.33, 1, −0.33)", "band_gap_with_spin_orbit_eV": 4.58}, "ground_state": {"method": "r²SCAN+rVV10", "program": "dft", "energy_above_hull_meV_per_atom": 15, "band_gap_eV": 3.68, "magnetic_order": "none"}, "notes_on_the_results": {"notes": ["The gap with spin–orbit coupling is HSE06's, less the 0.01 eV that the coupling takes from the gap in r²SCAN on this structure.", "The remaining notes are on the crystal's structure and ground state.", "Another structure of this formula, one from Alexandria in space group R-3, lies 10 meV per atom below the crystal."], "on_the_method": {"known_error": "In our tests on ten ionic halides to which it gave 4 to 6 eV, HSE06 was 1.1 to 2.6 eV narrower than the measured band gap."}}, "run_times": {"this_property": ["HSE06 single point with band energies (8 atoms, 3×3×3 k-mesh, bands at 6 k-points): 9 s on 16 vCPUs (AMD EPYC).", "r²SCAN single point, 2 runs (8 atoms): 11 s (45 k-points) and 21 s (192 k-points) on 4 vCPUs (Intel Xeon).", "r²SCAN single point with band energies, 2 runs (8 atoms, 45 k-points): 7 s (bands at 24 k-points) and 32 s (bands at 76 k-points) on 4 vCPUs.", "r²SCAN+SOC single point with band energies (8 atoms, 45 k-points, with a search for the band edges over many further k-points): 13 s on 16 vCPUs (AMD EPYC).", "Together these used 11 vCPU-minutes.", "Of these, the runs added for a study of the band edges with spin–orbit coupling (methods run: r²SCAN, r²SCAN+SOC) used 8.2 vCPU-minutes.", "A calculation may also rest on runs that weren't added for it."]}}